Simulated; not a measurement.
{"formula": "NaHP2O6", "space_group": "C2/c", "property": "relaxed structure and formation energy", "method": {"name": "r²SCAN", "program": "dft", "known_error": "On oxides and halides in our tests, it missed measured formation enthalpies by 0.07 eV per atom and volumes by 1% on average. Its competing phases and elements may have used any of our builds. Put on one zero, their energies agreed within 0.13 meV per atom in nine of ten, but about one magnetic run in fifty ended in another state."}, "notes": ["A learned potential took the relaxation's first steps, and DFT finished it. No distortion of lower symmetry was looked for, except any that an order of spins or orbitals brings, so the crystal may be unstable against one.", "The hull is built from a list of measured and predicted phases of these elements, in the same method. Most of those were relaxed by a learned potential and then loosely by DFT, which in a few left the potential's cell as it was.", "A label such as O1 counts that element's sites, in the structure's order.", "The formation energy is relative to bcc Na, H₂ molecules, black P (measured enthalpies usually start from red P or else from white P, which lies higher) and O₂ molecules.", "Our list of phases has no other structure of this formula, so none was compared.", "The gap in r²SCAN is typically 20 to 30% too narrow, by our tests."], "structure": {"cell": {"a": 11.054, "b": 11.149, "c": 4.649, "beta": 109.53}, "sites": [["Na", "4e", 0, 0.1804, 0.25], ["H", "4e", 0, 0.6691, 0.25], ["P", "8f", 0.1841, 0.419, 0.6624], ["O", "8f", 0.0847, 0.323, 0.6449], ["O", "8f", 0.1459, 0.4649, 0.3167], ["O", "8f", 0.1798, 0.1122, 0.2043]], "relaxed_in": "r²SCAN", "before_relaxation": {"source": "a calculated one from the Alexandria database", "space_group": "C2/c", "cell": {"a": 11.082, "b": 11.526, "c": 4.717, "beta": 109.23}, "sites": [["Na", "4e", 0, 0.1884, 0.25], ["H", "4e", 0, 0.6648, 0.25], ["P", "8f", 0.1883, 0.4205, 0.6756], ["O", "8f", 0.0874, 0.327, 0.6527], ["O", "8f", 0.1501, 0.4677, 0.3342], ["O", "8f", 0.1755, 0.1116, 0.1961]]}}, "values": {"formation_energy_eV_per_atom": -2.119, "energy_above_hull_meV_per_atom": 35, "cohesive_energy_eV_per_atom": 4.84, "band_gap_eV": 6.23, "gap_is_direct": false, "least_direct_gap_eV": 6.25, "density_g_per_cm3": 2.24, "volume_Å3_per_atom": 13.5, "magnetic_order": "none", "dimensions_of_bonding": 3, "is_polar": false, "nearest_neighbours_Å": {"H–O": 1.19, "P–O": 1.46, "Na–O": 2.2}, "neighbours": {"Na": "4 O (2 at 2.20 and 2 at 2.37 Å) [NaO₄, with angles of 96, 100, 107 and 140°]", "H": "2 O at 1.19 Å (172° apart)", "P": "4 O (1 at 1.46, 1 at 1.52 and 2 at 1.60 Å)", "O1": "1 H at 1.19 Å, 1 P at 1.52 Å and 1 Na at 2.37 Å", "O2": "2 P at 1.60 Å (133° apart)", "O3": "1 P at 1.46 Å and 1 Na at 2.20 Å"}, "lowest_mixture_of_other_formulas": [{"formula": "Na2HP3O9", "space_group": "P-1", "share_of_atoms": 0.75, "formation_energy_eV_per_atom": -2.245, "structure_is_from": "the Materials Project"}, {"formula": "HPO3", "space_group": "Pbcm", "share_of_atoms": 0.25, "formation_energy_eV_per_atom": -1.88, "structure_is_from": "our own calculations"}], "energy_above_that_mixture_meV_per_atom": 35}, "notes_on_the_results": {"notes": ["Through its 4 O, Na shares corners with 4 P. Through its 4 O, P shares corners with 2 Na and 2 P (P–O–P 133°).", "No moments survive from a start with parallel spins.", "The band gap is indirect, from a point near k = (0.22, 0, 0.36) to Γ. The least direct gap lies at Γ. Here k is in the reciprocal axes of the conventional cell."]}, "run_times": {"relaxation_and_ground_state": ["The learned potential PET-MAD, first guess at the structure, which DFT may not use (20 atoms): 12 s on 4 vCPUs (AMD EPYC).", "r²SCAN single point (20 atoms, 36 k-points, spin-polarised): 12 s on 4 vCPUs (AMD EPYC).", "r²SCAN single point (20 atoms, 160 k-points): 5 s on 16 vCPUs (AMD EPYC).", "r²SCAN relaxation (20 atoms, 36 k-points, 7 steps): 5 s on 16 vCPUs (AMD EPYC).", "r²SCAN single point with band energies (20 atoms, 36 k-points, bands at 65 k-points): 5 s on 16 vCPUs (AMD EPYC).", "r²SCAN single point with band energies (20 atoms, 36 k-points, bands at 27 k-points): 8 s on 4 vCPUs (AMD EPYC).", "Together these used 6.1 vCPU-minutes."]}}